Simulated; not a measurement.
{"formula": "Pd7AlP2Te2", "space_group": "I4/mmm", "property": "relaxed structure and formation energy", "method": {"name": "r²SCAN", "program": "dft", "known_error": "On compounds other than oxides and halides in our tests, it missed measured formation enthalpies by 0.06 eV per atom and volumes by 1.6% on average. Its competing phases and elements may have used any of our builds. Put on one zero, their energies agreed within 0.13 meV per atom in nine of ten, but about one magnetic run in fifty ended in another state."}, "notes": ["A learned potential took the relaxation's first steps, and DFT finished it. No distortion of lower symmetry was looked for, except any that an order of spins or orbitals brings, so the crystal may be unstable against one.", "The values with spin–orbit coupling rest on a further run, with no atom moved. All the others leave it out.", "The hull is built from a list of measured and predicted phases of these elements, in the same method. Most of those were relaxed by a learned potential and then loosely by DFT, which in a few left the potential's cell as it was.", "In our tests the cohesive energies of 22 transition metals missed by 0.4 eV per atom on average, and a compound carries its elements' errors in proportion.", "The states at the Fermi level are averaged over about 0.1 eV.", "A label such as Pd1 counts that element's sites, in the structure's order.", "Our list of phases has no other structure of this formula, so none was compared."], "structure": {"cell": {"a": 3.905, "c": 28.307}, "sites": [["Pd", "2a", 0, 0, 0], ["Pd", "4e", 0, 0, 0.1969], ["Pd", "8g", 0, 0.5, 0.0696], ["Al", "2b", 0, 0, 0.5], ["P", "4e", 0, 0, 0.1153], ["Te", "4e", 0, 0, 0.2934]], "relaxed_in": "r²SCAN", "before_relaxation": {"source": "a calculated one from the Alexandria database", "space_group": "I4/mmm", "cell": {"a": 3.929, "c": 28.601}, "sites": [["Pd", "2a", 0, 0, 0], ["Pd", "4e", 0, 0, 0.1968], ["Pd", "8g", 0, 0.5, 0.0697], ["Al", "2b", 0, 0, 0.5], ["P", "4e", 0, 0, 0.1154], ["Te", "4e", 0, 0, 0.2924]]}}, "values": {"formation_energy_eV_per_atom": -0.51, "energy_above_hull_meV_per_atom": 52, "cohesive_energy_eV_per_atom": 4.14, "band_gap_eV": 0.0, "states_at_fermi_level_per_eV_per_atom": 0.27, "unenhanced_sommerfeld_coefficient_mJ_per_K2_per_mol_of_atoms": 0.64, "density_g_per_cm3": 8.38, "volume_Å3_per_atom": 17.99, "magnetic_order": "none", "formation_energy_with_spin_orbit_eV_per_atom": -0.507, "band_gap_with_spin_orbit_eV": 0.0, "states_at_fermi_level_with_spin_orbit_per_eV_per_atom": 0.25, "dimensions_of_bonding": 3, "is_polar": false, "nearest_neighbours_Å": {"Pd–P": 2.31, "Pd–Te": 2.73, "Pd–Al": 2.76}, "neighbours": {"Pd1": "4 Al at 2.76 Å and 8 Pd at 2.77 Å [cuboctahedron]", "Pd2": "1 P at 2.31 Å and 5 Te (1 at 2.73 and 4 at 2.77 Å) [PdPTe₅ octahedron, angles 84 to 96°]", "Pd3": "2 P at 2.34 Å (113° apart), 6 Pd (4 at 2.76 and 2 at 2.77 Å) and 2 Al at 2.77 Å", "Al": "12 Pd (4 at 2.76 and 8 at 2.77 Å) [cuboctahedron]", "P": "5 Pd (1 at 2.31 and 4 at 2.34 Å)", "Te": "5 Pd (1 at 2.73 and 4 at 2.77 Å) [TePd₅ square pyramid]"}, "shortest_distances_of_other_pairs_Å": {"Al–Al": 3.91}, "lowest_mixture_of_other_formulas": [{"formula": "Pd5AlP", "space_group": "P4/mmm", "share_of_atoms": 0.583, "formation_energy_eV_per_atom": -0.677, "structure_is_by_analogy": true}, {"formula": "PdTe2", "space_group": "P-3m1", "share_of_atoms": 0.25, "formation_energy_eV_per_atom": -0.334, "structure_is_from": "the Materials Project"}, {"formula": "PdP2", "space_group": "C2/c", "share_of_atoms": 0.1, "formation_energy_eV_per_atom": -0.497, "structure_is_from": "the Materials Project"}, {"formula": "Pd3P", "space_group": "Pnma", "share_of_atoms": 0.067, "formation_energy_eV_per_atom": -0.509, "structure_is_from": "the Materials Project"}], "energy_above_that_mixture_meV_per_atom": 52}, "notes_on_the_results": {"notes": ["Through its 1 P and 5 Te, Pd2 shares edges with 8 Pd, and corners with 8 Pd (Pd–P/Te–Pd 124 to 169°). Through its 2 P, Pd3 shares corners with 8 Pd (Pd–P–Pd 72 to 124°). That count leaves out Al.", "The formation energy is relative to fcc Pd (ferromagnetic in r²SCAN, unlike the real metal; the moments lower that metal by about 10 meV per Pd atom), fcc Al, black P (measured enthalpies usually start from red P or else from white P, which lies higher) and trigonal Te.", "No lower state came from starting with parallel or opposed spins."]}, "run_times": {"relaxation_and_ground_state": ["The learned potential PET-MAD, first guess at the structure, which DFT may not use (12 atoms): 8 s on 4 vCPUs (AMD EPYC).", "r²SCAN single point, 8 runs (12 atoms): from 7 s (49 k-points, spin-polarised) to 23 s (243 k-points, spin-polarised, light settings) on 4 vCPUs (Intel Xeon), summing to 2.2 min.", "r²SCAN single point, 3 runs (24 atoms, 100 k-points, spin-polarised, light settings): 19 to 21 s each on 16 vCPUs (Intel Xeon), summing to 60 s.", "r²SCAN relaxation (12 atoms, 200 k-points, 5 steps): 8 s on 16 vCPUs (Intel Xeon).", "r²SCAN single point with band energies (12 atoms, 200 k-points, bands at 119 k-points): 7 s on 16 vCPUs (AMD EPYC).", "r²SCAN single point with density of states (12 atoms, 81 k-points, 648-point k-mesh for the density of states): 24 s on 4 vCPUs (Intel Xeon).", "r²SCAN+SOC single point with density of states (12 atoms, 81 k-points, 648-point k-mesh for the density of states): 20 s on 16 vCPUs (Intel Xeon).", "Together these used 36 vCPU-minutes."]}}